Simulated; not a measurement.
{"formula": "C18H20Cd2N10O12", "space_group": "P-1", "property": "relaxed structure and formation energy", "method": {"name": "r²SCAN+rVV10", "program": "dft", "known_error": "On molecular and organic crystals with hydrogen in our tests, none with a Hubbard U, it put 14 formation energies 0.1 eV per atom below their measured enthalpies, and made volumes 5% too small, on average. Its competing phases and elements may have used any of our builds. Put on one zero, their energies agreed within 0.13 meV per atom in nine of ten, but about one magnetic run in fifty ended in another state."}, "notes": ["The hull is built from a list of measured and predicted phases of these elements, in the same method. Most of those were relaxed by a learned potential and then loosely by DFT, which in a few left the potential's cell as it was.", "The formation energy leaves out zero-point energy, which matters with so much hydrogen.", "An organic compound can lie far above the hull and still keep, since its bonds change only over high barriers.", "The groups are judged by their atoms' distances, and leave out bonds to metals.", "A label such as Cd1 counts that element's sites, in the structure's order.", "The formation energy is relative to hcp Cd, graphite, O₂ molecules, N₂ molecules and H₂ molecules.", "Our list of phases has no other structure of this formula, so none was compared.", "The gap in r²SCAN+rVV10 is typically 20 to 30% too narrow, by our tests."], "caution": "Some of these results are doubtful; see the notes after them.", "values": {"formation_energy_eV_per_atom": -0.461, "energy_above_hull_meV_per_atom": 197, "cohesive_energy_eV_per_atom": 4.82, "band_gap_eV": 2.91, "gap_is_direct": false, "least_direct_gap_eV": 2.94, "density_g_per_cm3": 2.26, "volume_Å3_per_atom": 9.39, "magnetic_order": "none", "covalent_groups_of_non_metals_per_formula_unit": {"C6H8N6": 1, "C6H2N2O4": 2, "H2O": 4}, "dimensions_of_bonding": 3, "is_polar": false, "nearest_neighbours_Å": {"O–H": 0.97, "C–H": 1.08, "C–O": 1.24, "C–N": 1.32, "Cd–N": 2.3}, "neighbours": {"Cd1 and Cd2": "2 N at 2.30 to 2.31 Å and 4 O at 2.30 to 2.37 Å [CdN₂O₄ octahedron, angles 73 to 107°]", "C1 and C4": "1 H at 1.08 Å and 2 N at 1.32 to 1.36 Å (N–C–N 109 to 113°)", "C2 and C5": "1 H at 1.08 to 1.09 Å, 1 N at 1.32 to 1.33 Å and 1 C at 1.39 Å (N–C–C 120 to 121°)", "C3 and C7": "2 O at 1.24 to 1.27 Å (125 to 126° apart) and 1 C at 1.51 to 1.52 Å", "C6 and C9": "1 N at 1.34 Å and 2 C at 1.40 to 1.52 Å", "C8": "2 H at 1.09 Å (110° apart), 1 N at 1.44 Å and 1 C at 1.52 Å (N–C–C 110°)", "O1, O4 and O5": "1 C at 1.25 to 1.27 Å and 1 Cd at 2.30 to 2.35 Å (C–O–Cd 117 to 140°)", "O2": "2 H at 0.97 and 0.98 Å (108° apart) and 1 Cd at 2.37 Å", "O3": "2 H at 0.98 Å (104° apart)", "O6": "1 C at 1.24 Å", "N1 and N3": "2 C at 1.32 to 1.36 Å (104 to 120° apart) and 1 Cd at 2.30 to 2.31 Å", "N2": "1 C at 1.32 Å and 1 N at 1.36 Å (C–N–N 103°)", "N4": "2 C at 1.33 and 1.44 Å and 1 N at 1.36 Å", "N5": "2 C at 1.33 and 1.34 Å (119° apart)", "H1, H2, H7, H8, H9 and H10": "1 C at 1.08 to 1.09 Å", "H3": "1 O at 0.97 Å, facing 1 O at 2.01 Å (O–H···O 156°)", "H4 and H6": "1 O at 0.98 Å, facing 1 N at 1.83 to 1.94 Å (O–H···N 160 to 174°)", "H5": "1 O at 0.98 Å, facing 1 O at 1.75 Å (O–H···O 177°)"}, "lowest_mixture_of_other_formulas": [{"formula": "NH4CH2O2N", "space_group": "Ibam", "share_of_atoms": 0.532, "formation_energy_eV_per_atom": -0.731, "structure_is_from": "the Materials Project"}, {"formula": "C", "share_of_atoms": 0.194}, {"formula": "CdCO3", "space_group": "R-3c", "share_of_atoms": 0.161, "formation_energy_eV_per_atom": -1.547, "structure_is_from": "the Materials Project"}, {"formula": "C3H6N6", "space_group": "P2_1/c", "share_of_atoms": 0.081, "formation_energy_eV_per_atom": -0.23}, {"formula": "N2", "space_group": "P4_2/mnm", "share_of_atoms": 0.032, "formation_energy_eV_per_atom": -0.047, "structure_is_from": "the Materials Project"}], "energy_above_that_mixture_meV_per_atom": 197}, "structure": {"cell": {"a": 6.894, "b": 8.37, "c": 10.629, "alpha": 81.96, "beta": 86.19, "gamma": 73.56}, "sites": [["Cd", "1a", 0, 0, 0], ["Cd", "1b", 0, 0, 0.5], ["C", "2i", 0.0849, 0.3119, 0.1332], ["C", "2i", 0.1994, 0.3122, 0.4489], ["C", "2i", 0.2807, 0.9155, 0.7603], ["C", "2i", 0.2915, 0.2417, 0.9806], ["C", "2i", 0.3445, 0.3933, 0.402], ["C", "2i", 0.3837, 0.0749, 0.3635], ["C", "2i", 0.4078, 0.8926, 0.3501], ["C", "2i", 0.4255, 0.4935, 0.9523], ["C", "2i", 0.472, 0.8425, 0.6844], ["O", "2i", 0.117, 0.959, 0.7031], ["O", "2i", 0.1566, 0.7709, 0.1506], ["O", "2i", 0.2034, 0.5057, 0.6695], ["O", "2i", 0.2693, 0.8279, 0.3971], ["O", "2i", 0.2975, 0.9099, 0.8777], ["O", "2i", 0.4339, 0.1797, 0.7054], ["N", "2i", 0.1548, 0.1894, 0.057], ["N", "2i", 0.1701, 0.4358, 0.108], ["N", "2i", 0.2212, 0.1554, 0.4288], ["N", "2i", 0.3013, 0.3885, 0.0102], ["N", "2i", 0.4938, 0.6842, 0.6635], ["H", "2i", 0.0285, 0.688, 0.7921], ["H", "2i", 0.0678, 0.3721, 0.5035], ["H", "2i", 0.1534, 0.7931, 0.2381], ["H", "2i", 0.1359, 0.6598, 0.1513], ["H", "2i", 0.2892, 0.3902, 0.6843], ["H", "2i", 0.298, 0.5735, 0.6699], ["H", "2i", 0.331, 0.5213, 0.4186], ["H", "2i", 0.3282, 0.618, 0.9203], ["H", "2i", 0.3794, 0.1794, 0.9045], ["H", "2i", 0.495, 0.5641, 0.129]], "relaxed_in": "r²SCAN+rVV10", "before_relaxation": {"source": "a measured one from the Crystallography Open Database", "space_group": "P-1", "cell": {"a": 7.022, "b": 8.421, "c": 10.913, "alpha": 81.75, "beta": 84.05, "gamma": 75.12}, "sites": [["Cd", "1a", 0, 0, 0], ["Cd", "1b", 0, 0, 0.5], ["C", "2i", 0.0871, 0.3053, 0.1292], ["C", "2i", 0.2033, 0.3143, 0.4375], ["C", "2i", 0.2745, 0.9216, 0.7535], ["C", "2i", 0.2947, 0.2389, 0.9797], ["C", "2i", 0.3533, 0.3919, 0.3932], ["C", "2i", 0.3852, 0.0737, 0.364], ["C", "2i", 0.4014, 0.8919, 0.3539], ["C", "2i", 0.4328, 0.4906, 0.9531], ["C", "2i", 0.4659, 0.8465, 0.6823], ["O", "2i", 0.1223, 0.9747, 0.695], ["O", "2i", 0.137, 0.7792, 0.1514], ["O", "2i", 0.1931, 0.4923, 0.6756], ["O", "2i", 0.2627, 0.8296, 0.4051], ["O", "2i", 0.28, 0.9123, 0.8684], ["O", "2i", 0.4475, 0.181, 0.7027], ["N", "2i", 0.1558, 0.1855, 0.0537], ["N", "2i", 0.1737, 0.4296, 0.1061], ["N", "2i", 0.2209, 0.1568, 0.4233], ["N", "2i", 0.3064, 0.3832, 0.0096], ["N", "2i", 0.4833, 0.6876, 0.6657], ["H", "2i", 0.0124, 0.6994, 0.8081], ["H", "2i", 0.0891, 0.3731, 0.4776], ["H", "2i", 0.113, 0.81, 0.2236], ["H", "2i", 0.123, 0.6805, 0.149], ["H", "2i", 0.254, 0.3902, 0.692], ["H", "2i", 0.267, 0.56, 0.678], ["H", "2i", 0.3388, 0.5017, 0.4051], ["H", "2i", 0.3518, 0.5984, 0.9234], ["H", "2i", 0.3717, 0.1838, 0.9168], ["H", "2i", 0.4884, 0.5564, 0.1174]]}}, "measured": ["Measured at an unlisted temperature: a = 7.022 Å, b = 8.421 Å, c = 10.913 Å, α = 81.75°, β = 84.05° and γ = 75.12° (Xia et al., Acta Crystallographica C, 2015; COD 2020113). The relaxed volume is 5.4% smaller. In the measured cell, the relaxed fractional coordinates put every atom but H within 0.17 Å of its measured place, and every H within 0.33 Å. A measured place of H is often rough, above all where it was found with X-rays, which hardly see H and put it too near the atom that it is bonded to."], "notes_on_the_results": {"notes": ["DFT reaches this structure both by itself and after a learned potential has taken the relaxation's first steps. No distortion of lower symmetry was looked for, except any that an order of spins or orbitals brings, so the crystal may be unstable against one.", "Its volume ends 5% smaller than in the measured structure from which it began.", "No moments survive from a start with parallel spins.", "The band gap is indirect, from the zone-boundary point k = (0.5, 0.5, 0) to a point near k = (0.28, 0.2, 0.19). The least direct gap lies at the zone-boundary point k = (0.5, 0.5, 0). Here k is in the reciprocal axes of the conventional cell."]}, "run_times": {"relaxation_and_ground_state": ["The learned potential PET-MAD, first guess at the structure, which DFT may not use (62 atoms): 39 s on 4 vCPUs (AMD EPYC).", "r²SCAN+rVV10 single point, 2 runs (62 atoms, 18 k-points, spin-polarised): 16 to 21 s each on 16 vCPUs (AMD EPYC).", "r²SCAN+rVV10 relaxation, 5 runs (62 atoms): from 12 s (18 k-points, 2 steps) to 61 s (18 k-points, 18 steps) on 16 vCPUs (AMD EPYC), summing to 3.2 min.", "r²SCAN+rVV10 single point with band energies, 3 runs (62 atoms, 18 k-points): from 14 s (bands at 15 k-points) to 27 s (bands at 61 k-points) on 16 vCPUs (AMD EPYC), summing to 62 s.", "Together these used 80 vCPU-minutes."]}}